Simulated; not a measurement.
{"material": "amorphous Mg₂Y₂O₅ on 4H-SiC", "family": "amorphous insulators on GaN and silicon carbide", "design": {"channel": "4H-SiC", "host": "Y", "guest": "Mg", "share": 0.5, "nitrogen": 0}, "what": "one cell of amorphous Mg₂Y₂O₅", "formula": "Mg24Y24O60", "method": "Quenched from the melt with the learned potential PET-MAD, which also gave the vibrations, and relaxed with its cell in r²SCAN (our DFT code). The gap with vibrations is from one snapshot, so its difference from the gap at rest is noisy. A gap is at Γ. It passes over one filled level for every 20 anions, and up to as many empty ones that are spread over fewer than ten atoms. The optical permittivity is from r²SCAN in VASP.", "check_against_measurements": {"summary": "Barriers for holes were compared with 18 photoemission values from three groups, mostly of simple oxides on GaN. A change of insulator within one group's values was 0.63 eV off, against 1.03 eV for predicting no change, but among the metal oxides alone it was hardly better than predicting no change. Barriers for electrons failed the same check (1.6 eV off, no better than no change), and oxynitrides, the interface's own dipole and the other properties are unchecked.", "properties": {"barrier for holes": {"bar": "missed, with an error in a change of 0.63 eV, where 0.5 was allowed and predicting no change gives 1.03", "least_change_taken_as_resolved": "0.65 eV"}}, "failed": {"barrier for electrons": "an error in a change of 1.63 eV, against a bar of 0.50 and 1.60 for predicting no change"}}, "known_limit": "Against 12 measured cases on GaN and SiC, ten of this method's conduction edges were within about 0.8 eV, as often high as low. MgO's was about 3 eV too low, and that of an oxide of Al and Ti 1.5 eV too high. So a change in the barrier for electrons between insulators was no better than predicting none.", "caveats": ["By our own rule, a cell is partly crystallised if its cations' strongest Bragg peak is over half a perfect crystal's. Glassy ones have 0.15 to 0.4 of it, and some lie between.", "The hybrid's gaps of these glasses can miss those of real films by about 2 eV either way. Silica's is 9.9 eV against a measured 8.9 (Afanas'ev and Stesmans, 2000), and MgO's barriers on GaN are 2.3 eV for holes and 0.1 for electrons, against a measured 1.2 and 2.8 (Supardan and colleagues, 2019)."], "quench_ps": 13.8, "partly_crystallised": false, "density_g_cm3": 4.121, "optical_permittivity_zz": 3.392, "gap_ev": {"r2scan": 3.631, "hse06": 4.584, "dielectric_dependent_pbe0": 5.715, "dielectric_dependent_pbe0_with_vibrations": 5.48}, "cations": {"Mg": {"anions_around": 4.583, "median_bond_angstrom": 2.028}, "Y": {"anions_around": 6.042, "median_bond_angstrom": 2.267}}, "largest_force_left_ev_angstrom": 0.029, "structure_from_learned_potential": {"lattice_angstrom": [[11.411, 0.0, 0.0], [0.0, 11.411, 0.0], [0.0, 0.0, 11.411]], "sites_fractional": [["Y", 0.245, 0.7898, 0.4458], ["Mg", 0.5764, 0.0781, 0.6087], ["Y", 0.1818, 0.6313, 0.7082], ["O", 0.3528, 0.0394, 0.2056], ["Mg", 0.7883, 0.3312, 0.0611], ["O", 0.283, 0.0102, 0.961], ["Mg", 0.6158, 0.604, 0.7469], ["Y", 0.1615, 0.8754, 0.8851], ["O", 0.7831, 0.3657, 0.2291], ["O", 0.1309, 0.384, 0.3261], ["O", 0.306, 0.7665, 0.7983], ["Y", 0.9176, 0.1598, 0.8715], ["O", 0.5799, 0.6729, 0.5915], ["O", 0.4318, 0.8383, 0.4719], ["O", 0.0645, 0.7089, 0.4722], ["O", 0.7775, 0.0517, 0.9605], ["Y", 0.9, 0.7477, 0.8097], ["Y", 0.4629, 0.7119, 0.2126], ["Mg", 0.711, 0.7998, 0.6319], ["Y", 0.9681, 0.452, 0.1911], ["Mg", 0.2074, 0.3975, 0.4942], ["Mg", 0.7076, 0.3468, 0.6119], ["O", 0.582, 0.1433, 0.2812], ["O", 0.7648, 0.297, 0.8857], ["Y", 0.8982, 0.9262, 0.0556], ["O", 0.3508, 0.9979, 0.6829], ["O", 0.2771, 0.2768, 0.0618], ["Mg", 0.5815, 0.7601, 0.4376], ["Mg", 0.0778, 0.2223, 0.3842], ["O", 0.9578, 0.1405, 0.6895], ["O", 0.8507, 0.4996, 0.0332], ["O", 0.9071, 0.912, 0.4473], ["O", 0.7707, 0.5937, 0.8221], ["O", 0.7704, 0.8137, 0.9654], ["O", 0.2421, 0.9818, 0.4346], ["Y", 0.7481, 0.2271, 0.3519], ["O", 0.4326, 0.3557, 0.2461], ["Mg", 0.6466, 0.1571, 0.9322], ["O", 0.4433, 0.1409, 0.506], ["Mg", 0.6887, 0.9285, 0.8508], ["Y", 0.9397, 0.732, 0.3272], ["O", 0.5539, 0.5477, 0.9229], ["O", 0.2823, 0.7959, 0.2594], ["Y", 0.698, 0.5371, 0.327], ["O", 0.653, 0.9317, 0.52], ["Y", 0.4507, 0.9978, 0.3716], ["Mg", 0.2749, 0.0985, 0.5591], ["O", 0.5337, 0.0577, 0.0304], ["O", 0.9159, 0.1604, 0.4097], ["O", 0.579, 0.4227, 0.7081], ["O", 0.4748, 0.7909, 0.0417], ["Mg", 0.5197, 0.4609, 0.0969], ["Y", 0.8995, 0.4497, 0.8422], ["O", 0.6217, 0.5817, 0.1608], ["O", 0.0982, 0.1133, 0.2544], ["O", 0.1629, 0.2342, 0.534], ["O", 0.0274, 0.6406, 0.1793], ["O", 0.1068, 0.4718, 0.6073], ["O", 0.6566, 0.3833, 0.4437], ["O", 0.9548, 0.2605, 0.0665], ["Y", 0.7085, 0.6402, 0.0027], ["Mg", 0.6409, 0.0041, 0.1632], ["Y", 0.4339, 0.818, 0.6687], ["O", 0.8955, 0.5382, 0.3584], ["Mg", 0.0666, 0.6256, 0.0016], ["Mg", 0.6154, 0.3935, 0.8727], ["Mg", 0.0365, 0.2908, 0.6529], ["O", 0.003, 0.7923, 0.9677], ["O", 0.0469, 0.3122, 0.8286], ["O", 0.5871, 0.0801, 0.7846], ["O", 0.126, 0.4648, 0.0533], ["O", 0.378, 0.5597, 0.1137], ["O", 0.3157, 0.6688, 0.5764], ["Mg", 0.9576, 0.0174, 0.3132], ["Y", 0.4837, 0.3079, 0.4232], ["Mg", 0.9779, 0.8183, 0.5763], ["Y", 0.3976, 0.0953, 0.8331], ["O", 0.7454, 0.7291, 0.363], ["O", 0.2132, 0.7279, 0.0091], ["O", 0.578, 0.309, 0.0234], ["Y", 0.2596, 0.4307, 0.1861], ["O", 0.0321, 0.5858, 0.835], ["O", 0.595, 0.798, 0.7757], ["O", 0.5745, 0.8809, 0.2736], ["O", 0.0338, 0.0337, 0.9619], ["O", 0.7019, 0.1821, 0.5527], ["Mg", 0.4045, 0.4005, 0.707], ["Mg", 0.4025, 0.9428, 0.0639], ["Mg", 0.1474, 0.7631, 0.1598], ["Y", 0.381, 0.6585, 0.9393], ["O", 0.0728, 0.8073, 0.7186], ["O", 0.5141, 0.6118, 0.3693], ["O", 0.8177, 0.9114, 0.7204], ["O", 0.8598, 0.6985, 0.6158], ["O", 0.8031, 0.9908, 0.2276], ["O", 0.3762, 0.4205, 0.5327], ["Mg", 0.7373, 0.9017, 0.3644], ["Mg", 0.45, 0.5791, 0.521], ["O", 0.043, 0.8855, 0.2251], ["O", 0.3074, 0.5143, 0.8071], ["Mg", 0.2026, 0.9782, 0.2688], ["Y", 0.8437, 0.053, 0.578], ["Y", 0.9419, 0.5428, 0.5432], ["Y", 0.21, 0.3759, 0.8957], ["Y", 0.1172, 0.161, 0.0774], ["Y", 0.4479, 0.1977, 0.1351], ["O", 0.3417, 0.2688, 0.7944], ["O", 0.8704, 0.3972, 0.647]]}, "structure_after_r2scan": {"lattice_angstrom": [[11.325, 0.207, 0.114], [0.207, 11.373, -0.133], [0.114, -0.133, 11.51]], "sites_fractional": [["Y", 0.2441, 0.7913, 0.4525], ["Mg", 0.5612, 0.0767, 0.6085], ["Y", 0.183, 0.6296, 0.7079], ["O", 0.3475, 0.0362, 0.2022], ["Mg", 0.8024, 0.3371, 0.0568], ["O", 0.2842, 0.0096, 0.9613], ["Mg", 0.6184, 0.6, 0.7455], ["Y", 0.1603, 0.8734, 0.8885], ["O", 0.7886, 0.3599, 0.2239], ["O", 0.1357, 0.3802, 0.3264], ["O", 0.3101, 0.7662, 0.801], ["Y", 0.9246, 0.1611, 0.8747], ["O", 0.5812, 0.6702, 0.5934], ["O", 0.4304, 0.8385, 0.4715], ["O", 0.0654, 0.7099, 0.4734], ["O", 0.783, 0.0606, 0.9658], ["Y", 0.8986, 0.7503, 0.814], ["Y", 0.4647, 0.7093, 0.2156], ["Mg", 0.7108, 0.801, 0.6358], ["Y", 0.9723, 0.4532, 0.1857], ["Mg", 0.2105, 0.3929, 0.4947], ["Mg", 0.7073, 0.3467, 0.6018], ["O", 0.5752, 0.1452, 0.2789], ["O", 0.767, 0.303, 0.8899], ["Y", 0.898, 0.9318, 0.0602], ["O", 0.3698, 0.0061, 0.6794], ["O", 0.2768, 0.275, 0.0599], ["Mg", 0.5839, 0.7578, 0.4419], ["Mg", 0.0782, 0.2216, 0.3843], ["O", 0.95, 0.1395, 0.6901], ["O", 0.8544, 0.5051, 0.0327], ["O", 0.9016, 0.9127, 0.4512], ["O", 0.77, 0.6028, 0.8248], ["O", 0.766, 0.8244, 0.9714], ["O", 0.2364, 0.9841, 0.4377], ["Y", 0.7534, 0.2192, 0.3412], ["O", 0.4333, 0.3577, 0.2435], ["Mg", 0.6482, 0.1615, 0.9352], ["O", 0.4349, 0.1422, 0.4986], ["Mg", 0.6879, 0.9352, 0.8524], ["Y", 0.9416, 0.7309, 0.3315], ["O", 0.5535, 0.5491, 0.9162], ["O", 0.2822, 0.7947, 0.2657], ["Y", 0.7026, 0.5339, 0.3217], ["O", 0.6474, 0.9274, 0.5243], ["Y", 0.4431, 0.9952, 0.3693], ["Mg", 0.2746, 0.1018, 0.5617], ["O", 0.5366, 0.0519, 0.0282], ["O", 0.9162, 0.1628, 0.4182], ["O", 0.58, 0.4211, 0.7059], ["O", 0.484, 0.78, 0.0423], ["Mg", 0.5185, 0.4548, 0.1043], ["Y", 0.8973, 0.4543, 0.8385], ["O", 0.6229, 0.5759, 0.1575], ["O", 0.0936, 0.1104, 0.2536], ["O", 0.1588, 0.2343, 0.534], ["O", 0.0331, 0.6393, 0.1828], ["O", 0.1092, 0.4768, 0.6059], ["O", 0.6606, 0.3838, 0.4356], ["O", 0.9697, 0.2625, 0.0587], ["Y", 0.6916, 0.654, 0.0001], ["Mg", 0.6391, 0.0049, 0.1656], ["Y", 0.4363, 0.8169, 0.6694], ["O", 0.8989, 0.5366, 0.3558], ["Mg", 0.0632, 0.6284, 0.0032], ["Mg", 0.6092, 0.3899, 0.8702], ["Mg", 0.0284, 0.286, 0.6491], ["O", 0.9995, 0.794, 0.9688], ["O", 0.0455, 0.3126, 0.8204], ["O", 0.5929, 0.0878, 0.7858], ["O", 0.1291, 0.4685, 0.051], ["O", 0.3766, 0.561, 0.1166], ["O", 0.3186, 0.6698, 0.5778], ["Mg", 0.9577, 0.0164, 0.3214], ["Y", 0.4913, 0.3006, 0.4166], ["Mg", 0.9727, 0.8196, 0.5828], ["Y", 0.4023, 0.0969, 0.8379], ["O", 0.7459, 0.7303, 0.3595], ["O", 0.2119, 0.7317, 0.0122], ["O", 0.5614, 0.3049, 0.0145], ["Y", 0.2582, 0.4328, 0.1848], ["O", 0.0331, 0.5856, 0.8369], ["O", 0.596, 0.8056, 0.7765], ["O", 0.5751, 0.8823, 0.2702], ["O", 0.0369, 0.0297, 0.9635], ["O", 0.6859, 0.1812, 0.5429], ["Mg", 0.4045, 0.3968, 0.7037], ["Mg", 0.4072, 0.9374, 0.0599], ["Mg", 0.1514, 0.7585, 0.1661], ["Y", 0.3782, 0.653, 0.9407], ["O", 0.0734, 0.8062, 0.7208], ["O", 0.5181, 0.6115, 0.3699], ["O", 0.8196, 0.9122, 0.7194], ["O", 0.8602, 0.6963, 0.6184], ["O", 0.7989, 0.0062, 0.2383], ["O", 0.3798, 0.4169, 0.531], ["Mg", 0.7328, 0.9042, 0.3672], ["Mg", 0.4547, 0.5738, 0.5204], ["O", 0.0401, 0.883, 0.2293], ["O", 0.3059, 0.5117, 0.8085], ["Mg", 0.2, 0.9732, 0.2724], ["Y", 0.8332, 0.0564, 0.5813], ["Y", 0.9434, 0.5407, 0.5397], ["Y", 0.2044, 0.3756, 0.8934], ["Y", 0.1302, 0.1494, 0.078], ["Y", 0.4441, 0.1953, 0.1344], ["O", 0.3419, 0.2664, 0.7903], ["O", 0.869, 0.3975, 0.6413]]}, "run_times": ["r²SCAN and HSE06 on the channel's crystal in our DFT code (8 atoms): 8 s on 16 vCPUs (Intel Xeon).", "melt, quench and vibrations of the glass with PET-MAD, 6 runs (108 atoms): 1,428 to 1,977 s each on 4 vCPUs (AMD EPYC).", "r²SCAN relaxation of the glass in our DFT code, 6 runs (108 atoms): 84 to 479 s each on 16 vCPUs (AMD EPYC, Intel Xeon).", "levels of the glass in our DFT code, once with HSE06 and twice with dielectric-dependent PBE0, 6 runs (108 atoms): 195 to 563 s each on 16 vCPUs (AMD EPYC, Intel Xeon).", "melt and quench of the insulator on the channel with PET-MAD, 10 runs (279 atoms): 1,160 to 1,906 s each on 16 vCPUs (AMD EPYC).", "r²SCAN relaxation of the stack in our DFT code, 10 runs (375 atoms): 198 to 315 s each on 16 vCPUs (AMD EPYC, Intel Xeon)."]}